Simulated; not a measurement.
{"formula": "Er3ONS2", "space_group": "C2/m", "property": "Bader charges", "method": {"name": "r²SCAN, with Bader's analysis of the density", "program": "our DFT code", "known_error": "In our tests on ten compounds of lanthanides with 4f in the core, our DFT code's charge on the lanthanide was 0.03 to 0.08 e higher than VASP's, and no other element's differed by more."}, "notes": ["Sites are numbered by element in the order of the structure's list, and are given only where an element's atoms differ by 0.05 e or more.", "A Bader charge is not an oxidation state: in a salt it's usually smaller, and in an alloy it also counts how the atoms share the space.", "Our own script averages the atoms' charges, and gives any maximum of the density on a bond between two like atoms of a non-metal or metalloid to those atoms.", "The remaining notes are on the crystal's structure and ground state.", "Er is calculated as trivalent, with its 4f electrons held in the core, so their moment and levels are left out. Its PAW file is pslibrary's, regenerated with an added f projector that was set by agreement with VASP.", "The gap in r²SCAN is usually too narrow, but the 4f levels that are left out, above all Pr's and Tb's, can really lie inside a wide gap, and make the real one narrower still."], "values": {"mean_charges_e": {"Er": 2.01, "O": -1.41, "N": -1.81, "S": -1.4}, "charges_of_unlike_sites_e": {"Er1": 2.05, "Er2": 1.94, "Er3": 2.04}, "mean_basin_volumes_Å3": {"Er": 14.3, "O": 13.2, "N": 17.5, "S": 28.5}}, "structure": {"cell": {"a": 14.973, "b": 3.769, "c": 9.406, "beta": 99.73}, "sites": [["Er", "4i", 0.0534, 0, 0.2619], ["Er", "4i", 0.196, 0, 0.6723], ["Er", "4i", 0.3903, 0, 0.0565], ["O", "4i", 0.4594, 0, 0.8619], ["N", "4i", 0.0941, 0, 0.8051], ["S", "4i", 0.2157, 0, 0.1517], ["S", "4i", 0.3648, 0, 0.5303]], "relaxed_in": "r²SCAN", "starting_structure": "a calculated one, made by putting other elements into a structure from the Materials Project or the Crystallography Open Database and relaxing it with the learned potential PET-OMat"}, "ground_state": {"method": "r²SCAN", "program": "our DFT code", "energy_above_hull_meV_per_atom": 7, "magnetic_order_without_4f_moments": "none"}, "run_times": {"this_property": ["Our DFT code, r²SCAN single point with Bader charges (14 atoms, 144 k-points): 41 s on 4 vCPUs (Intel Xeon)."]}}